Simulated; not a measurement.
{"material": "amorphous C₈₂Si₁₈ at 2.303 g/cm³", "nominal_atomic_percent": {"C": 82.0, "Si": 18.0}, "how_its_cells_were_made": "Learned potentials (NEPs) cooled 6 melts of about 100 atoms (starting temperature 3900 to 4500 K) at 140 to 160 K/ps, at the stated density. Of several coolings of each, the amorphous one of lowest energy was annealed by the learned potential PET-MAD. The amorphous ones were 5 from NEP89. VASP, in r²SCAN+rVV10 without spin, then relaxed each glass's atoms at 0 K. Springs hindered gas molecules from forming while it was hot. The density is an input. So fast a quench leaves far more dangling bonds than a real film has, and the composition may really crystallise or unmix.", "remarks": ["Some of these results are doubtful; see the notes after them."], "cell": "Number 3 of 5. One cell's values scatter about the glass's.", "atoms_in_the_cell": {"C": 82, "Si": 18}, "structure": {"method": "A learned potential's quench, last relaxed in r²SCAN+rVV10 by our DFT code.", "cubic_cell_side_angstrom": 10.243, "positions_angstrom": {"C": [[9.59, 6.55, 9.96], [1.55, 4.12, 8.31], [2.06, 9.21, 6.74], [6.3, 10.04, 2.18], [7.84, 1.09, 4.13], [5.16, 8.54, 3.92], [8.99, 8.49, 3.26], [8.92, 0.79, 3.14], [9.49, 7.39, 2.53], [6.6, 9.06, 6.63], [7.06, 2.94, 6.12], [8.29, 2.54, 0.78], [6.89, 1.12, 7.7], [8.76, 6.09, 2.42], [3.46, 8.62, 6.92], [8.29, 7.57, 10.09], [0.43, 7.71, 1.73], [8.42, 5.25, 7.08], [8.61, 3.55, 1.94], [2.58, 1.35, 0.05], [1.29, 7.88, 9.68], [0.51, 7.24, 0.42], [5.16, 5.08, 1.57], [0.14, 4.12, 8.22], [0.89, 8.49, 7.23], [0.33, 1.8, 9.94], [10.18, 3.87, 5.72], [1.31, 8.8, 2.12], [9.85, 8.75, 6.66], [6.45, 8.97, 3.24], [1.87, 0.02, 0.15], [7.54, 5.14, 5.76], [5.43, 3.61, 1.25], [2.44, 4.56, 7.29], [8.8, 7.84, 6.8], [9.23, 3.44, 4.83], [1.32, 3.65, 5.26], [9.91, 6.77, 8.5], [7.36, 1.66, 6.47], [1.68, 2.34, 9.9], [9.48, 2.71, 10.06], [5.03, 5.92, 0.44], [8.75, 8.81, 10.21], [9.8, 9.74, 3.61], [8.14, 0.92, 5.47], [3.87, 1.75, 0.41], [5.84, 0.72, 9.66], [4.97, 9.97, 1.45], [6.36, 1.77, 8.88], [4.17, 3.13, 0.52], [2.38, 8.81, 9.97], [2.18, 3.63, 9.53], [9.68, 4.02, 9.56], [7.65, 6.2, 4.71], [4.71, 5.27, 2.9], [5.51, 8.46, 9.4], [7.49, 8.15, 6.19], [7.79, 3.74, 5.11], [6.12, 9.67, 9.02], [0.98, 9.7, 3.11], [7.59, 8.41, 3.71], [2.46, 9.18, 1.2], [0.74, 7.67, 8.4], [9.35, 9.94, 0.3], [6.74, 9.94, 7.82], [3.42, 4.08, 10.06], [8.98, 4.95, 1.48], [3.81, 9.27, 1.93], [9.36, 5.14, 0.16], [4.76, 3.99, 3.56], [7.49, 7.52, 4.88], [9.68, 4.36, 7.03], [7.86, 5.68, 3.4], [3.18, 5.74, 7.52], [3.99, 8.5, 3.07], [2.44, 4.04, 5.95], [4.0, 5.45, 9.83], [4.92, 0.74, 0.46], [0.36, 0.43, 10.24], [9.01, 6.59, 7.42], [5.65, 3.09, 2.72], [3.62, 6.28, 8.73]], "Si": [[3.82, 8.15, 8.8], [4.13, 3.49, 5.27], [1.64, 0.7, 6.17], [7.31, 3.94, 3.27], [6.78, 3.19, 10.03], [4.29, 1.11, 4.9], [1.73, 3.04, 3.48], [4.9, 9.3, 5.8], [2.19, 0.77, 3.9], [9.75, 2.62, 3.21], [6.47, 6.97, 9.72], [4.15, 6.84, 3.88], [3.09, 6.93, 6.07], [8.11, 0.64, 1.45], [9.76, 10.23, 5.56], [6.06, 1.34, 3.42], [6.99, 4.99, 8.54], [5.92, 4.34, 6.61]]}}, "density": {"method": "It's an input.", "g_per_cm3": 2.3}, "pressure": {"method": "The static pressure at that density, in r²SCAN+rVV10 by our DFT code.", "known_error": "It was within 1.5 GPa of VASP's in 19 films. It depends on the quench, and isn't a prediction of a deposited film's stress.", "gpa": -3.5}, "thermal_conductivity": {"method": "Calculated by the harmonic theory of Allen and Feldman, in r²SCAN+rVV10 without spin, by our plane-wave PAW DFT code. That relaxed the cell's atoms again at its volume, to 0.003 eV/Å, and found its force constants by perturbation theory, at 500 eV and the k-point (¼, ¼, ¼). They were interpolated to 4×4×4 wavevectors. The long-ranged forces of the Born charges are left out in this cell, where the filled and empty levels at that k-point, which may be a defect's, lie within 0.5 eV, and the levels there are smeared by 0.05 eV. A mode's diffusivity sums its couplings to the others by the heat flux, and we gave that sum's delta function a Gaussian's standard deviation of 2.2 meV, which is four spacings of the lower half of the modes. The modes have Bose–Einstein statistics, and the structure is frozen at every temperature. Anharmonicity, the long free paths of sound waves, any electrons' heat and a film's interfaces are left out.", "known_error": "It failed its check, and can read far too low. For 17 films of silicon nitride, silicon and carbon at room temperature, it gave a median 0.7 of the measured value, and 0.4 to 1.0 for eight in ten. It told them apart no better than one constant does. Hydrogenated silicon came out at a third of the measured value, and a bulk diamond-like carbon at under a tenth. Three carbon films read 0.8 to 1.5 at room temperature, and 0.4 to 0.9 at 100 K.", "cautions": ["Some of these results are doubtful; see the notes after them."], "at_300_k_w_per_m_k": 1.16, "along_x_y_and_z_at_300_k_w_per_m_k": [1.11, 1.21, 1.15], "by_temperature_w_per_m_k": {"100 K": 0.389, "150 K": 0.645, "200 K": 0.858, "250 K": 1.03, "300 K": 1.16, "400 K": 1.34, "500 K": 1.45, "600 K": 1.52}, "notes_on_the_results": {"cautions": ["In this cell, halving or doubling the Gaussian changes the value at 100 K by 17%."]}}, "notes_on_the_results": {"remarks": ["1 of the 6 melts ended with crystallites or stacked layers, and is left out."]}, "run_times": ["r²SCAN+rVV10 relaxation, perturbation theory and Allen–Feldman sums in our DFT code (100 atoms): 409 s on 16 vCPUs (AMD EPYC)."]}